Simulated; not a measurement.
{"formula": "La2CoPtN", "space_group": "P4/mmm", "property": "magnetocrystalline anisotropy and orbital moments", "method": {"name": "r²SCAN with spin–orbit coupling, in the projected form, by second variation, summed by tetrahedra", "program": "dft", "known_error": "On 20 ferromagnetic metals in our tests, given their measured structures and orders, it had the measured easy direction for 16 and the anisotropy constant within a factor of two for 10, but another order can reverse its sign. r²SCAN has no unique form for spins that can tilt. On 60 random magnets with small cells, in the DFT code but with smearing, older PAW data and coarser k-meshes, the spin–orbit part in its multicollinear form, which we trust less, differed from the projected form's by a median of 21%, and had the other sign for 6. In the projected form, second variation came within 10% of self-consistent runs for 56 of the 58 of those that had both."}, "notes": ["With so heavy an element, second variation can be a third off a self-consistent result.", "The anisotropy is for 0 K, and includes the dipolar energy. We haven't tested the orbital moments against measurements.", "The remaining notes are on the crystal's structure and ground state.", "r²SCAN can give a metal moments that are too large, or that the real one lacks, and can choose the wrong order.", "r²SCAN puts the magnetic metals Cr, Fe and Co too low in energy beside many of their compounds, so this crystal's energy above the hull may be too high."], "structure": {"cell": {"a": 5.198, "c": 3.655}, "sites": [["La", "2e", 0, 0.5, 0.5], ["Co", "1a", 0, 0, 0], ["Pt", "1c", 0.5, 0.5, 0], ["N", "1b", 0, 0, 0.5]], "relaxed_in": "r²SCAN", "starting_structure": "a calculated one from the Alexandria database"}, "values": {"anisotropy_constant_MJ_per_m3": 0.35, "anisotropy_energy_meV_per_magnetic_atom": 0.22, "easy_axis": "b", "hard_axis": "c", "direction_is_clear_of_the_k_point_error": true, "orbital_moments_μB": {"spins along b": {"La": -0.012, "Co": 0.074, "N": 0.003}, "spins along a": {"La": 0.013, "Co": 0.071, "N": 0.002}}}, "ground_state": {"method": "r²SCAN", "program": "dft", "energy_above_hull_meV_per_atom": 135, "magnetic_order": "antiferromagnetic"}, "notes_on_the_results": {"notes": ["In the calculated order, spins are parallel out to 3.66 Å, and opposed in half of the Co–Co pairs at 5.20 Å and in half at 6.35 Å. The real crystal's pattern can be another.", "Spin–orbit coupling is added to the collinear state by second variation. In r²SCAN the spin moments within atomic spheres are La ±0.03 and 0.00; Co ±1.47; N ±0.15 μB.", "The easiest direction is b. Spins along a cost 0.216 meV per magnetic atom more, and along c, the hardest, 0.759. The barrier between the first two is K = 0.350 MJ/m³, to within about 0.046 from the k-points and how they are summed. The order has less symmetry than the crystal, and this is for the domain whose spins are reversed by the shortest step along b and kept by that along a.", "In meV per magnetic atom, the energy along a less that along b is made of +0.219 from spin–orbit coupling in second variation with smearing, +0.005 from removing the smearing and −0.008 from the dipolar fields between the atoms (without a sample's shape). Half the change in each element's spin–orbit energy is La −0.045, Co +0.038, Pt +0.213, N +0.000. That splits what two elements cause together equally between them, and would add up to the first part if second order were exact.", "Orbital moments are means over a site's atoms, projected on orthogonalised (Löwdin) atomic orbitals, in second variation, and positive where parallel to the atom's spin.", "The dipolar part is summed over the spin density of the run without spin–orbit coupling. It leaves out each atom's field on itself, taking an atom to be all the points that lie nearest to it.", "In its projected form, r²SCAN sees the spin density only along the direction that is being tested, so a tilt of the spins away from that direction has no exchange field.", "The finest k-mesh has 5,832 points. The directions' energies are summed on it by tetrahedra, which have no smearing but converge more slowly with the k-mesh. The density, the spin and orbital moments and the elements' shares have a Gaussian smearing of 0.1 eV. The PAW data and the cutoff, of 627 eV, are the defaults of the DFT code."]}, "run_times": {"this_property": ["r²SCAN single point (10 atoms, 216 k-points, spin-polarised): 53 s on 4 vCPUs (Intel Xeon).", "NumPy and SciPy, dipolar sum over the spin density: 7 s on 4 vCPUs (Intel Xeon).", "r²SCAN single point with force-theorem magnetic anisotropy, continued from the converged state, 2 runs (10 atoms, 216 k-points, spin-polarised): 7.4 min (1,728-point k-mesh for the non-self-consistent bands) and 17 min (5,832-point k-mesh for the non-self-consistent bands) on 4 vCPUs (Intel Xeon).", "Together these used 1.7 vCPU-hours."]}}